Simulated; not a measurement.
{"material": "amorphous SiO₂/largely crystalline HfO₂ with an oxide layer of 50% B and 50% Mo", "family": "dipole layers between amorphous silica and largely crystalline hafnia", "design": {"dopant": "Mo", "codopant": "B", "share": 50}, "added_cations_1e14_per_cm2": {"B": 3.63, "Mo": 3.63}, "method": "Learned potentials made this structure. NEP89 quenched the two films, and PET-MAD relaxed them, and then, with every mass set to 25 u, melted the middle of the stack at 5000 K, held it at 3200 K for 4.5 ps, cooled it to 1400 K in 9 ps and then to 100 K, and relaxed it. r²SCAN at 500 eV (PAW, Γ point, dipole correction) then relaxed it for up to 12 steps, towards 0.12 eV/Å. Atoms tagged 0 stayed where the potentials put them, and those tagged 2 moved as one body. The undoped stacks' and crystalline oxides' values were calculated beforehand in the DFT code, with the same PAW files. A threshold shift is the vacuum step of a blank, which is the same stack with a layer of HfO₂, less this stack's.", "check_against_measurements": "This method missed its check: for six elements, differences between mean shifts were 0.32 V off, where 0.25 was allowed and predicting no change gives 0.44. That supports a large change's direction, and not its size. The other quantities are unchecked. No measured shift was compared for B. No measured shift was compared for Mo.", "limits": "There is no silicon channel, gate metal or fixed charge, and the layer was put at the interface by hand. The potentials have no explicit long-range electrostatics. PET-MAD's energies favour large dipoles more than r²SCAN's do, so it probably exaggerates differences between layers. The slab's free faces can set its gap. The melt's height is fixed by an assumed volume for each oxide, which the added thickness mostly repeats.", "note": "This is one small glass. Its step scatters from glass to glass by 0.6 to 1.2 V, depending on the layer, so only the mean of many is a prediction. A state's shares are as the DFT code divides it among the atoms, and another division would give other shares.", "zero_of_the_shifts": "The blank only adds HfO₂ to HfO₂, which should shift nothing, yet its vacuum step lies 0.26 ± 0.05 V from that of the stack with no layer, for an unknown cause. So the zero of these shifts is unsure by about that much, and those from the blank were mostly more negative than the measured ones. This layer's mean shift is negative from the blank and positive from the stack with no layer, so the calculation doesn't show which way it moves a threshold.", "threshold_shift_of_all_cells_V": {"mean": -0.224, "standard_error": 0.072, "cells": 122, "mean_from_the_stack_with_no_layer": 0.048}, "r2SCAN": {"vacuum_step_hafnia_less_silica_eV": -0.871, "slab_gap_eV": 1.711, "highest_filled_state_shares": {"O": 0.95, "Si": 0.0, "Hf": 0.05, "B": 0.0, "Mo": 0.0}, "lowest_empty_state_shares": {"O": 0.36, "Si": 0.0, "Hf": 0.0, "B": 0.03, "Mo": 0.6}, "threshold_shift_V": -0.3, "largest_force_left_eV_per_angstrom": 0.366, "dopants": {"B": {"effective_coordination_number": 2.98, "oxygen_bond_angstrom": 1.371, "share_of_its_oxygens_on_Si": 0.33, "share_of_its_oxygens_on_Hf": 0.42}, "Mo": {"effective_coordination_number": 4.0, "oxygen_bond_angstrom": 1.794, "share_of_its_oxygens_on_Si": 0.06, "share_of_its_oxygens_on_Hf": 0.47}}, "Si_O_Si_bridges": 45, "oxygens_on_one_Si": 6, "O_O_bonds": 0}, "structure_from_the_learned_potentials": {"cell_angstrom": [10.5, 10.5, 30.0], "elements": "O O O O O Si Si O O O O O O O Si O O Si O O O Si Si Si Si O O Si O O O Si O Si O O O O O O O Si O O O Si O Si O O Si Si O O Si O Si O O Si Si O O O Si O Si O O Si O Si Hf Hf Hf Hf Hf O O O O Hf O O Hf O Hf Hf Hf O O O O Hf O Hf O O O O O O O O O O O O O O O Hf Hf O Hf O Hf O O O Hf O Hf O O O O Hf O Hf O Hf Hf Hf O O O O O O O O O Hf O O B O O O O O O B O Mo O B O O O O O Mo Mo Mo O O O B", "tags": "11101111001111100001111010001011000001101101100001000001001011000110000121212121212221212211122211122221221121121221221211112211111121221221221111111111111111111111111111", "positions_angstrom": [[8.172, 6.5, 17.101], [2.519, 8.362, 10.772], [2.087, 4.806, 10.226], [6.349, 4.383, 5.881], [7.044, 8.949, 9.449], [3.739, 8.588, 11.826], [1.679, 4.889, 11.809], [4.979, 7.662, 11.478], [3.03, 7.819, 6.233], [0.044, 4.913, 8.611], [10.271, 0.359, 10.002], [7.984, 3.815, 12.167], [8.363, 10.042, 11.593], [5.934, 5.28, 11.647], [3.345, 0.88, 10.975], [4.617, 9.996, 6.402], [5.6, 1.878, 5.887], [1.66, 4.864, 8.668], [2.139, 3.711, 7.635], [1.623, 6.363, 12.487], [7.553, 7.464, 11.554], [6.447, 3.752, 11.65], [2.478, 9.215, 9.414], [7.954, 4.515, 6.145], [6.191, 6.717, 11.033], [3.749, 8.804, 8.582], [10.024, 2.492, 7.567], [2.183, 3.877, 6.014], [6.435, 3.036, 10.176], [4.959, 3.397, 7.96], [2.273, 1.346, 12.111], [9.412, 3.336, 11.587], [3.728, 3.622, 5.585], [8.817, 10.15, 6.281], [9.662, 0.844, 5.55], [1.021, 2.878, 5.419], [1.15, 9.013, 8.58], [5.392, 3.097, 12.691], [6.315, 6.497, 9.427], [2.187, 6.271, 8.072], [0.18, 4.257, 11.973], [4.082, 3.653, 13.498], [5.723, 0.973, 8.36], [9.524, 8.378, 9.985], [2.532, 0.285, 9.729], [6.803, 7.678, 8.432], [1.872, 5.429, 5.606], [10.202, 9.527, 9.064], [5.679, 7.827, 7.263], [1.254, 2.657, 15.975], [5.149, 3.364, 6.333], [10.038, 2.383, 5.939], [9.385, 9.998, 7.782], [8.171, 4.303, 7.761], [5.798, 0.552, 6.778], [4.17, 2.07, 10.286], [9.48, 3.697, 8.509], [8.848, 3.365, 5.399], [9.65, 1.842, 12.157], [4.233, 8.568, 7.068], [8.094, 8.719, 10.693], [9.234, 3.174, 9.99], [7.244, 10.468, 6.398], [8.555, 5.945, 5.629], [9.135, 7.288, 6.348], [2.85, 4.058, 12.53], [5.335, 2.359, 9.173], [8.223, 7.359, 7.707], [0.26, 7.228, 6.526], [1.817, 6.752, 6.561], [8.934, 8.699, 5.546], [9.758, 0.38, 11.529], [0.955, 1.321, 24.165], [4.505, 4.693, 20.374], [3.55, 3.071, 23.08], [2.56, 6.79, 19.032], [8.798, 6.571, 23.057], [9.824, 4.557, 19.018], [2.433, 4.819, 22.784], [1.092, 6.651, 20.602], [7.678, 4.822, 22.772], [6.455, 6.993, 17.969], [4.92, 3.075, 24.553], [7.362, 10.065, 24.59], [6.214, 1.319, 24.176], [1.201, 2.705, 20.516], [3.55, 6.572, 23.077], [8.01, 3.568, 19.314], [8.796, 10.07, 23.056], [2.107, 3.068, 24.601], [9.993, 0.816, 18.601], [9.014, 10.079, 20.887], [4.187, 10.162, 11.693], [6.215, 4.82, 24.173], [10.165, 3.07, 24.532], [0.959, 4.818, 24.167], [0.764, 7.625, 18.39], [1.561, 0.472, 14.257], [3.749, 3.206, 16.888], [4.96, 1.327, 22.594], [4.96, 8.321, 22.593], [7.364, 6.571, 24.588], [2.105, 6.571, 24.594], [5.442, 6.848, 16.333], [7.679, 8.32, 22.769], [10.207, 1.324, 22.575], [0.156, 5.78, 16.409], [9.002, 2.878, 20.907], [10.208, 8.325, 22.577], [0.25, 0.14, 16.402], [3.854, 10.2, 21.054], [6.216, 8.318, 24.172], [4.203, 5.322, 16.532], [7.363, 3.072, 24.59], [0.959, 8.322, 24.164], [6.114, 3.372, 20.21], [3.548, 10.074, 23.076], [4.919, 10.074, 24.548], [3.874, 8.462, 18.766], [2.104, 10.071, 24.597], [0.593, 4.566, 20.48], [8.827, 6.721, 20.954], [5.227, 1.487, 20.504], [4.429, 0.971, 18.788], [10.166, 6.572, 24.531], [4.919, 6.572, 24.553], [3.796, 2.938, 21.01], [10.382, 8.294, 20.363], [6.68, 7.556, 20.154], [4.542, 10.064, 17.565], [7.967, 2.072, 15.168], [7.868, 10.082, 19.157], [8.796, 3.072, 23.057], [0.149, 1.09, 20.533], [2.432, 1.323, 22.782], [10.207, 4.819, 22.579], [7.388, 1.552, 18.833], [2.434, 8.324, 22.783], [4.958, 4.825, 22.594], [3.942, 6.713, 20.854], [10.163, 10.076, 24.53], [7.678, 1.32, 22.778], [1.083, 9.853, 20.426], [4.94, 8.648, 20.563], [3.044, 8.173, 13.226], [6.331, 10.204, 20.491], [1.501, 0.566, 12.906], [2.556, 4.839, 19.595], [0.505, 10.21, 12.395], [9.885, 8.362, 15.961], [9.132, 10.137, 14.197], [5.716, 0.899, 16.36], [6.349, 9.082, 17.989], [7.67, 6.596, 20.261], [2.989, 0.311, 16.519], [9.904, 7.059, 17.177], [7.385, 5.548, 19.443], [9.796, 0.413, 17.327], [0.824, 8.08, 13.945], [3.607, 2.284, 14.296], [8.444, 0.205, 17.01], [4.934, 5.566, 18.523], [7.178, 3.468, 17.285], [0.122, 9.674, 14.751], [2.816, 2.037, 15.929], [7.247, 1.774, 16.66], [2.673, 6.288, 17.098], [8.999, 8.415, 18.8], [4.317, 4.787, 14.589], [1.823, 7.504, 13.216]]}, "structure_after_r2SCAN": {"cell_angstrom": [10.5, 10.5, 30.0], "elements": "O O O O O Si Si O O O O O O O Si O O Si O O O Si Si Si Si O O Si O O O Si O Si O O O O O O O Si O O O Si O Si O O Si Si O O Si O Si O O Si Si O O O Si O Si O O Si O Si Hf Hf Hf Hf Hf O O O O Hf O O Hf O Hf Hf Hf O O O O Hf O Hf O O O O O O O O O O O O O O O Hf Hf O Hf O Hf O O O Hf O Hf O O O O Hf O Hf O Hf Hf Hf O O O O O O O O O Hf O O B O O O O O O B O Mo O B O O O O O Mo Mo Mo O O O B", "tags": "11101111001111100001111010001011000001101101100001000001001011000110000121212121212221212211122211122221221121121221221211112211111121221221221111111111111111111111111111", "positions_angstrom": [[8.638, 6.055, 17.873], [2.549, 8.299, 10.765], [2.13, 4.693, 10.212], [6.349, 4.383, 5.881], [7.051, 8.913, 9.486], [3.815, 8.502, 11.772], [1.769, 4.711, 11.809], [5.042, 7.593, 11.378], [3.03, 7.819, 6.233], [0.044, 4.913, 8.611], [10.222, 0.337, 10.017], [8.023, 3.772, 12.16], [8.4, 9.926, 11.664], [5.947, 5.204, 11.616], [3.358, 0.803, 11.047], [4.617, 9.996, 6.402], [5.6, 1.878, 5.887], [1.66, 4.864, 8.668], [2.139, 3.711, 7.635], [1.814, 6.185, 12.469], [7.612, 7.341, 11.512], [6.481, 3.686, 11.66], [2.474, 9.192, 9.43], [7.954, 4.515, 6.145], [6.242, 6.624, 10.982], [3.749, 8.804, 8.582], [10.024, 2.492, 7.567], [2.183, 3.877, 6.014], [6.432, 2.976, 10.184], [4.959, 3.397, 7.96], [2.339, 1.124, 12.278], [9.446, 3.251, 11.589], [3.728, 3.622, 5.585], [8.817, 10.15, 6.281], [9.662, 0.844, 5.55], [1.021, 2.878, 5.419], [1.15, 9.013, 8.58], [5.469, 3.018, 12.736], [6.351, 6.439, 9.374], [2.187, 6.271, 8.072], [0.253, 4.124, 11.981], [4.138, 3.485, 13.567], [5.723, 0.973, 8.36], [9.543, 8.344, 9.96], [2.496, 0.247, 9.81], [6.803, 7.678, 8.432], [1.872, 5.429, 5.606], [10.202, 9.527, 9.064], [5.679, 7.827, 7.263], [1.849, 1.987, 16.505], [5.149, 3.364, 6.333], [10.038, 2.383, 5.939], [9.385, 9.998, 7.782], [8.171, 4.303, 7.761], [5.798, 0.552, 6.778], [4.159, 2.005, 10.318], [9.48, 3.697, 8.509], [8.848, 3.365, 5.399], [9.622, 1.759, 12.173], [4.233, 8.568, 7.068], [8.129, 8.644, 10.71], [9.258, 3.152, 9.988], [7.244, 10.468, 6.398], [8.555, 5.945, 5.629], [9.135, 7.288, 6.348], [2.913, 3.858, 12.568], [5.306, 2.339, 9.186], [8.223, 7.359, 7.707], [0.26, 7.228, 6.526], [1.817, 6.752, 6.561], [8.934, 8.699, 5.546], [9.786, 0.289, 11.573], [1.442, 0.883, 24.587], [5.111, 4.253, 20.725], [4.036, 2.633, 23.502], [3.179, 6.318, 19.351], [9.285, 6.133, 23.479], [10.26, 4.269, 19.636], [2.92, 4.382, 23.206], [1.716, 6.287, 21.053], [8.165, 4.384, 23.194], [6.795, 6.582, 18.304], [5.407, 2.637, 24.976], [7.849, 9.627, 25.012], [6.701, 0.881, 24.598], [1.657, 2.355, 21.086], [4.037, 6.135, 23.499], [8.481, 3.2, 19.83], [9.283, 9.633, 23.478], [2.594, 2.63, 25.023], [10.938, 0.559, 18.893], [9.473, 9.666, 21.275], [4.27, 10.069, 11.646], [6.702, 4.383, 24.596], [10.652, 2.632, 24.954], [1.446, 4.38, 24.589], [1.35, 7.142, 18.808], [1.735, -0.075, 14.317], [4.425, 2.814, 16.953], [5.446, 0.889, 23.017], [5.447, 7.883, 23.015], [7.85, 6.133, 25.01], [2.592, 6.133, 25.016], [5.997, 6.34, 16.564], [8.166, 7.882, 23.191], [10.694, 0.886, 22.997], [0.559, 5.165, 17.056], [9.43, 2.385, 21.358], [10.694, 7.887, 22.999], [0.931, -0.507, 16.806], [4.298, 9.723, 21.434], [6.703, 7.88, 24.594], [4.628, 4.946, 16.691], [7.85, 2.634, 25.012], [1.446, 7.884, 24.586], [6.516, 2.733, 20.457], [4.035, 9.636, 23.498], [5.406, 9.636, 24.97], [4.599, 7.967, 19.075], [2.591, 9.634, 25.02], [1.171, 4.239, 20.973], [9.284, 6.349, 21.352], [5.44, 0.992, 20.891], [4.813, 0.536, 19.057], [10.653, 6.134, 24.953], [5.406, 6.134, 24.975], [4.252, 2.571, 21.433], [10.963, 7.906, 20.824], [7.319, 7.346, 20.384], [5.201, 9.692, 17.817], [8.984, 1.67, 15.852], [8.374, 9.537, 19.535], [9.283, 2.634, 23.479], [0.579, 0.756, 20.921], [2.918, 0.885, 23.204], [10.694, 4.381, 23.001], [8.29, 1.126, 19.226], [2.921, 7.887, 23.206], [5.444, 4.388, 23.016], [4.56, 6.272, 21.218], [10.65, 9.639, 24.952], [8.165, 0.882, 23.201], [1.551, 9.51, 20.938], [5.456, 8.209, 20.977], [3.206, 8.024, 13.19], [6.724, 9.846, 20.716], [1.545, 0.253, 12.998], [3.098, 4.422, 19.993], [0.503, 10.096, 12.388], [10.391, 7.708, 16.35], [9.518, 9.626, 14.646], [6.524, 0.52, 16.824], [6.956, 8.65, 18.161], [8.091, 6.234, 20.724], [3.841, -0.144, 16.464], [10.408, 6.554, 17.726], [7.528, 5.071, 20.279], [10.544, -0.06, 17.782], [1.092, 7.735, 14.104], [3.745, 2.08, 14.359], [9.186, -0.316, 17.546], [5.313, 5.142, 18.793], [7.831, 3.082, 17.801], [0.509, 9.156, 15.19], [3.433, 1.606, 16.101], [8.056, 1.375, 17.227], [3.168, 5.92, 17.378], [9.691, 8.063, 19.211], [4.369, 4.577, 14.71], [2.047, 7.273, 13.244]]}, "run_times": ["melt and quench of 2 cells with the learned potential PET-MAD, 64 runs (170 atoms): 2,168 to 5,358 s each on 4 vCPUs (AMD EPYC, Intel Xeon).", "r²SCAN relaxation, 128 runs (170 atoms): 112 to 1,341 s each on 16 vCPUs (AMD EPYC, Intel Xeon).", "HSE06 single point, 4 runs (170 atoms): 652 to 922 s each on 16 vCPUs (AMD EPYC, Intel Xeon)."]}